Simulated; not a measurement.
{"material": "amorphous SiO₂/largely crystalline HfO₂ with an oxide layer of 50% Pr and 50% W", "family": "dipole layers between amorphous silica and largely crystalline hafnia", "design": {"dopant": "Pr", "codopant": "W", "share": 50}, "added_cations_1e14_per_cm2": {"Pr": 3.63, "W": 3.63}, "method": "Learned potentials made this structure. NEP89 quenched the two films, and PET-MAD relaxed them, and then, with every mass set to 25 u, melted the middle of the stack at 5000 K, held it at 3200 K for 4.5 ps, cooled it to 1400 K in 9 ps and then to 100 K, and relaxed it. r²SCAN in our DFT code at 500 eV (PAW, Γ point, dipole correction) then relaxed it for up to 12 steps, towards 0.12 eV/Å. Atoms tagged 0 stayed where the potentials put them, and those tagged 2 moved as one body. The undoped stacks' and crystalline oxides' values were calculated beforehand in our DFT code, with the same PAW files. A threshold shift is the vacuum step of a blank, which is the same stack with a layer of HfO₂, less this stack's. The learned potential is poor for open 4f shells, so it melted La in place of Pr, and only the DFT relaxation tells the two apart. There Pr is trivalent, with its 4f electrons held in the core, so their levels are left out of the gap.", "check_against_measurements": "This method missed its check: for six elements, differences between mean shifts were 0.32 V off, where 0.25 was allowed and predicting no change gives 0.44. That supports a large change's direction, and not its size. The other quantities are unchecked. No measured shift was compared for Pr. No measured shift was compared for W.", "limits": "There is no silicon channel, gate metal or fixed charge, and the layer was put at the interface by hand. The potentials have no explicit long-range electrostatics. PET-MAD's energies favour large dipoles more than r²SCAN's do, so it probably exaggerates differences between layers. The slab's free faces can set its gap. The melt's height is fixed by an assumed volume for each oxide, which the added thickness mostly repeats.", "note": "This is one small glass. Its step scatters from glass to glass by 0.6 to 1.2 V, depending on the layer, so only the mean of many is a prediction. A state's shares are as our DFT code divides it among the atoms, and another division would give other shares.", "caution": "Some of these results are doubtful; see the notes after them.", "zero_of_the_shifts": "The blank only adds HfO₂ to HfO₂, which should shift nothing, yet its vacuum step lies 0.26 ± 0.05 V from that of the stack with no layer, for an unknown cause. So the zero of these shifts is unsure by about that much, and those from the blank were mostly more negative than the measured ones.", "threshold_shift_of_all_cells_V": {"mean": -0.408, "standard_error": 0.081, "cells": 127, "mean_from_the_stack_with_no_layer": -0.145}, "r2SCAN": {"vacuum_step_hafnia_less_silica_eV": -0.644, "slab_gap_eV": 2.74, "highest_filled_state_shares": {"Si": 0.0, "O": 0.95, "Hf": 0.04, "W": 0.0, "Pr": 0.0}, "lowest_empty_state_shares": {"Si": 0.0, "O": 0.38, "Hf": 0.05, "W": 0.55, "Pr": 0.01}, "threshold_shift_V": -1.269, "largest_force_left_eV_per_angstrom": 0.122, "dopants": {"Pr": {"effective_coordination_number": 4.8, "oxygen_bond_angstrom": 2.371, "share_of_its_oxygens_on_Si": 0.26, "share_of_its_oxygens_on_Hf": 0.53}, "W": {"effective_coordination_number": 4.31, "oxygen_bond_angstrom": 1.829, "share_of_its_oxygens_on_Si": 0.1, "share_of_its_oxygens_on_Hf": 0.65}}, "Si_O_Si_bridges": 44, "oxygens_on_one_Si": 8, "O_O_bonds": 0}, "structure_from_the_learned_potentials": {"cell_angstrom": [10.5, 10.5, 30.0], "elements": "Si Si O O O O Si Si O Si Si Si O O Si O O O O O Si Si Si O Si Si O O Si Si O Si O O O O O Si Si O O O O O O O O O O O Si O Si O O O Si O O O Si O O O O O O O O Si Si O O O O O O O O Hf Hf O Hf Hf O O Hf O O Hf Hf O O O Hf O O O O O O O Hf O O Hf Hf Hf Hf O O Hf Hf O O O Hf Hf O O O O O O Hf O O Hf Hf O O O O Hf O O Hf O O O Hf O Hf O O O O O O W O O Pr O O O W W O O O Pr O O O W Pr O O Pr", "tags": "01010001011101111101010101100000111011110001101110110101101000011001101012222211222222211221121212121111111222211221222111212212121221111122111111111111111111111111111111", "positions_angstrom": [[0.085, 1.847, 6.209], [1.032, 8.15, 9.283], [5.733, 1.923, 8.872], [1.495, 2.44, 11.032], [9.48, 2.924, 5.578], [9.494, 8.159, 6.149], [8.336, 3.964, 6.205], [0.625, 2.309, 12.408], [6.788, 7.422, 5.919], [3.037, 2.918, 11.2], [6.834, 1.422, 9.897], [3.189, 1.212, 13.432], [6.843, 3.628, 5.63], [1.073, 6.98, 13.32], [5.939, 7.002, 10.551], [3.206, 4.278, 12.125], [5.133, 5.689, 11.033], [9.87, 1.283, 12.33], [8.656, 5.58, 6.1], [6.178, 8.22, 11.645], [0.212, 9.227, 6.5], [9.467, 4.466, 11.482], [4.4, 2.756, 8.477], [7.959, 4.208, 11.973], [8.275, 7.118, 6.581], [8.697, 7.342, 9.683], [1.505, 8.793, 10.664], [4.267, 8.167, 5.138], [3.259, 9.254, 5.888], [3.869, 7.798, 8.256], [1.657, 8.867, 5.777], [5.261, 3.991, 5.891], [7.627, 2.151, 13.593], [7.436, 6.437, 10.271], [2.992, 10.147, 13.44], [4.216, 2.88, 5.266], [4.229, 1.746, 14.564], [8.576, 0.866, 13.225], [4.601, 5.075, 12.427], [3.643, 3.29, 9.772], [1.594, 2.156, 5.66], [10.28, 0.24, 6.013], [2.362, 7.375, 8.684], [4.91, 7.772, 9.525], [10.49, 3.794, 12.584], [8.092, 7.309, 8.201], [8.363, 1.606, 9.368], [3.788, 1.717, 11.976], [6.516, 2.232, 11.256], [3.715, 9.208, 7.458], [6.914, 3.14, 12.513], [8.561, 8.728, 10.521], [5.203, 6.975, 5.817], [5.63, 3.979, 13.096], [8.313, 3.641, 7.785], [7.667, 10.271, 12.504], [7.264, 9.381, 11.24], [0.012, 2.103, 7.811], [10.29, 7.072, 9.493], [4.516, 6.73, 7.257], [3.172, 1.799, 5.937], [5.078, 5.465, 5.191], [3.427, 1.845, 7.548], [9.628, 6.064, 11.84], [9.702, 3.796, 9.984], [3.462, 0.288, 5.38], [4.916, 3.97, 7.503], [1.707, 1.964, 13.562], [6.57, 10.356, 10.155], [9.313, 2.744, 8.679], [9.948, 6.808, 13.291], [0.502, 9.185, 8.118], [2.507, 1.015, 18.958], [4.284, 4.147, 23.05], [1.808, 2.391, 24.807], [4.616, 5.896, 24.861], [9.866, 2.389, 24.862], [1.808, 5.894, 24.808], [8.249, 6.116, 17.238], [6.442, 5.236, 17.893], [3.174, 9.393, 23.334], [7.056, 9.395, 24.806], [5.762, 7.642, 24.436], [0.51, 4.139, 24.437], [4.284, 0.644, 23.05], [1.756, 7.644, 22.849], [0.509, 7.64, 24.436], [6.73, 6.627, 14.76], [8.239, 9.351, 21.118], [0.512, 0.64, 24.437], [8.424, 9.392, 23.334], [0.176, 10.066, 20.659], [6.062, 6.327, 19.714], [9.536, 0.641, 23.049], [4.259, 2.271, 19.398], [7.007, 7.64, 22.849], [7.746, 1.316, 16.779], [1.808, 9.392, 24.807], [1.022, 8.736, 18.602], [7.058, 5.895, 24.809], [10.401, 2.079, 16.018], [4.178, 2.113, 17.297], [6.784, 4.038, 20.784], [5.438, 3.935, 19.136], [5.707, 2.22, 20.939], [9.54, 9.485, 19.266], [1.795, 4.186, 20.676], [3.173, 5.896, 23.335], [5.759, 0.642, 24.437], [4.616, 9.392, 24.861], [7.054, 2.392, 24.806], [4.204, 3.336, 15.787], [8.32, 7.642, 15.571], [9.867, 5.89, 24.859], [1.756, 4.143, 22.851], [3.03, 5.727, 21.112], [8.423, 2.39, 23.335], [8.424, 5.891, 23.334], [4.614, 2.396, 24.862], [5.814, 8.92, 20.573], [2.996, 2.447, 21.179], [8.041, 5.711, 21.309], [9.534, 4.138, 23.05], [8.148, 0.608, 19.363], [3.174, 2.395, 23.334], [7.006, 0.642, 22.85], [3.037, 9.593, 21.175], [5.759, 4.144, 24.438], [9.27, 2.404, 19.438], [7.004, 4.144, 22.851], [8.221, 2.616, 21.154], [1.756, 0.645, 22.849], [9.535, 7.642, 23.047], [7.37, 7.504, 20.724], [0.442, 2.468, 20.473], [0.15, 5.397, 20.082], [6.612, 0.326, 20.67], [2.493, 3.625, 18.877], [4.285, 7.644, 23.048], [9.866, 9.39, 24.861], [1.768, 0.627, 20.783], [10.278, 0.994, 18.21], [1.533, 2.249, 17.558], [5.383, 0.569, 19.032], [3.676, 8.936, 17.793], [8.971, 7.46, 19.336], [5.927, 4.173, 16.336], [9.049, 8.097, 13.713], [5.309, 6.772, 17.101], [2.005, 9.139, 17.173], [1.77, 7.922, 15.922], [10.268, 3.761, 18.065], [3.871, 7.752, 20.12], [0.39, 6.216, 17.446], [8.06, 4.236, 19.064], [3.713, 5.411, 15.488], [5.009, 6.772, 15.299], [9.33, 0.699, 16.379], [9.564, 9.393, 16.928], [7.056, 8.994, 16.133], [2.187, 3.431, 16.071], [5.453, 10.436, 16.777], [9.63, 5.936, 14.668], [4.429, 8.397, 15.09], [9.116, 0.219, 14.599], [9.712, 5.552, 18.535], [2.794, 8.244, 12.423], [1.857, 0.295, 16.491], [4.363, 6.387, 13.331], [1.291, 5.484, 15.329]]}, "structure_after_r2SCAN": {"cell_angstrom": [10.5, 10.5, 30.0], "elements": "Si Si O O O O Si Si O Si Si Si O O Si O O O O O Si Si Si O Si Si O O Si Si O Si O O O O O Si Si O O O O O O O O O O O Si O Si O O O Si O O O Si O O O O O O O O Si Si O O O O O O O O Hf Hf O Hf Hf O O Hf O O Hf Hf O O O Hf O O O O O O O Hf O O Hf Hf Hf Hf O O Hf Hf O O O Hf Hf O O O O O O Hf O O Hf Hf O O O O Hf O O Hf O O O Hf O Hf O O O O O O W O O Pr O O O W W O O O Pr O O O W Pr O O Pr", "tags": "01010001011101111101010101100000111011110001101110110101101000011001101012222211222222211221121212121111111222211221222111212212121221111122111111111111111111111111111111", "positions_angstrom": [[0.085, 1.847, 6.209], [1.007, 8.108, 9.274], [5.733, 1.923, 8.872], [1.51, 2.245, 11.016], [9.48, 2.924, 5.578], [9.494, 8.159, 6.149], [8.336, 3.964, 6.205], [0.655, 2.069, 12.394], [6.788, 7.422, 5.919], [3.045, 2.756, 11.19], [6.834, 1.349, 9.87], [3.237, 0.932, 13.335], [6.843, 3.628, 5.63], [1.044, 6.721, 13.499], [5.935, 6.892, 10.544], [3.226, 4.096, 12.14], [5.125, 5.588, 11.054], [9.896, 1.051, 12.362], [8.656, 5.58, 6.1], [6.186, 8.116, 11.613], [0.212, 9.227, 6.5], [9.523, 4.296, 11.514], [4.4, 2.756, 8.477], [8.012, 4.018, 11.957], [8.275, 7.118, 6.581], [8.696, 7.256, 9.678], [1.442, 8.676, 10.695], [4.267, 8.167, 5.138], [3.259, 9.254, 5.888], [3.869, 7.798, 8.256], [1.657, 8.867, 5.777], [5.261, 3.991, 5.891], [7.684, 1.993, 13.609], [7.44, 6.327, 10.248], [3.068, 9.866, 13.325], [4.216, 2.88, 5.266], [4.256, 1.426, 14.494], [8.582, 0.67, 13.251], [4.618, 4.908, 12.44], [3.623, 3.234, 9.777], [1.594, 2.156, 5.66], [10.28, 0.24, 6.013], [2.362, 7.375, 8.684], [4.894, 7.681, 9.532], [10.531, 3.559, 12.598], [8.092, 7.309, 8.201], [8.354, 1.595, 9.34], [3.811, 1.523, 11.902], [6.528, 2.062, 11.278], [3.715, 9.208, 7.458], [6.957, 2.97, 12.522], [8.573, 8.623, 10.538], [5.203, 6.975, 5.817], [5.68, 3.832, 13.065], [8.313, 3.641, 7.785], [7.631, 10.141, 12.485], [7.25, 9.286, 11.199], [0.012, 2.103, 7.811], [10.288, 6.992, 9.458], [4.516, 6.73, 7.257], [3.172, 1.799, 5.937], [5.078, 5.465, 5.191], [3.427, 1.845, 7.548], [9.688, 5.872, 11.914], [9.763, 3.73, 9.981], [3.462, 0.288, 5.38], [4.916, 3.97, 7.503], [1.76, 1.698, 13.523], [6.608, 10.262, 10.077], [9.313, 2.744, 8.679], [9.928, 6.488, 13.443], [0.502, 9.185, 8.118], [2.516, 0.276, 19.079], [4.258, 3.374, 23.168], [1.782, 1.619, 24.926], [4.59, 5.124, 24.979], [9.84, 1.617, 24.98], [1.782, 5.122, 24.926], [8.229, 5.404, 17.349], [6.408, 4.577, 18.031], [3.148, 8.621, 23.452], [7.03, 8.623, 24.924], [5.736, 6.87, 24.554], [0.484, 3.366, 24.555], [4.258, -0.128, 23.169], [1.73, 6.872, 22.967], [0.483, 6.868, 24.554], [6.682, 6.114, 14.88], [8.239, 8.61, 21.242], [0.486, -0.133, 24.555], [8.398, 8.62, 23.452], [0.162, 9.339, 20.817], [5.994, 5.792, 19.712], [9.51, -0.131, 23.168], [4.239, 1.591, 19.527], [6.981, 6.868, 22.967], [7.826, 0.629, 16.907], [1.782, 8.619, 24.926], [0.954, 8.077, 18.659], [7.032, 5.123, 24.927], [10.578, 1.352, 16.143], [3.99, 1.467, 17.363], [6.805, 3.234, 20.914], [5.428, 3.269, 19.316], [5.658, 1.482, 21.094], [9.529, 8.777, 19.448], [1.749, 3.457, 20.811], [3.147, 5.124, 23.453], [5.733, -0.13, 24.555], [4.59, 8.62, 24.979], [7.028, 1.619, 24.924], [4.158, 2.814, 15.888], [8.35, 7.068, 15.795], [9.841, 5.118, 24.977], [1.73, 3.371, 22.969], [3.005, 4.974, 21.233], [8.397, 1.617, 23.454], [8.398, 5.118, 23.452], [4.588, 1.624, 24.981], [5.801, 8.255, 20.757], [2.975, 1.696, 21.299], [7.939, 4.971, 21.411], [9.508, 3.366, 23.169], [8.146, -0.146, 19.478], [3.148, 1.623, 23.452], [6.98, -0.13, 22.968], [3.01, 8.844, 21.297], [5.733, 3.372, 24.556], [9.282, 1.644, 19.503], [6.978, 3.372, 22.97], [8.204, 1.807, 21.239], [1.73, -0.127, 22.968], [9.509, 6.869, 23.165], [7.341, 6.79, 20.825], [0.418, 1.724, 20.567], [0.126, 4.675, 20.18], [6.604, -0.378, 20.8], [2.49, 2.907, 19.037], [4.259, 6.872, 23.166], [9.84, 8.618, 24.979], [1.782, -0.118, 20.902], [10.272, 0.205, 18.281], [1.668, 1.547, 17.612], [5.406, -0.063, 19.127], [3.721, 8.256, 18.082], [8.945, 6.744, 19.446], [5.9, 3.431, 16.544], [8.944, 7.682, 13.928], [5.139, 5.996, 17.146], [2.093, 8.454, 17.348], [1.973, 7.153, 16.162], [10.217, 3.035, 18.17], [3.888, 7.002, 20.273], [0.378, 5.461, 17.528], [8.032, 3.523, 19.179], [3.778, 4.82, 15.285], [4.975, 6.321, 15.368], [9.398, 0.027, 16.417], [9.636, 8.682, 16.709], [7.026, 8.239, 16.56], [2.166, 2.994, 16.268], [5.448, 9.796, 16.936], [9.645, 5.485, 14.734], [4.464, 8.009, 15.346], [9.05, -0.091, 14.588], [9.69, 4.805, 18.623], [2.674, 7.926, 12.426], [2.022, -0.437, 16.56], [4.339, 6.219, 13.352], [1.33, 4.996, 15.372]]}, "notes_on_the_results": {"known_limit": "Where our DFT code holds a lanthanide's 4f shell in the core, it uses pslibrary's PAW files with an added f projector. That projector was set by agreement with VASP, so a repeat in VASP isn't wholly independent. "}, "run_times": ["melt and quench of 2 cells with the learned potential PET-MAD, 64 runs (170 atoms): 2,576 to 5,684 s each on 4 vCPUs (AMD EPYC, Intel Xeon).", "r²SCAN relaxation in our DFT code, 128 runs (170 atoms): 158 to 1,750 s each on 16 vCPUs (AMD EPYC, Intel Xeon).", "HSE06 single point in our DFT code, 4 runs (170 atoms): 580 to 999 s each on 16 vCPUs (AMD EPYC, Intel Xeon)."]}